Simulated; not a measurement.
{"material": "amorphous Si₇₄B₁₆Mg₁₀ oxynitride with 56% N", "family": "silicate glasses and oxynitrides", "design": {"base": "Si", "second": "Mg", "second_percent": 10, "third": "B", "third_percent": 16, "fourth": null, "fourth_percent": 0, "nitrogen": 56}, "nominal_atomic_percent": {"B": 6.61, "Mg": 4.13, "N": 32.88, "O": 25.83, "Si": 30.55}, "method": "One cell of this glass, which learned potentials quenched from the melt and DFT then relaxed. One cell's values scatter about the glass's. Springs kept the hot anions from pairing. So fast a quench leaves more disorder than a real glass has, and the composition may really crystallise or unmix. VASP then calculated the cells in r²SCAN+rVV10 at one k-point, without spin. A cell counts as relaxed if no force is over 0.15 eV/Å. A learned potential proposes how the ions follow a strain or a field, and directions in which it slides are pinned. That can leave one cell's modulus a fifth too high. The moduli are Voigt's averages, an upper bound. Neighbours are counted within 1.32 times the cation's usual distance to its three nearest anions, and their means are over the cations. The mean bond length averages each kind of bond's median. The formation energy is from the elements' crystals and molecules, whose runs had their own cutoff and k-meshes, with no correction. The electrons' responses are plain r²SCAN's. The spectrum is of independent electrons on a finer mesh, with the empty bands raised by HSE06's shift. Tauc's line is fitted where α is 30,000 to 200,000 per cm, and no gap is given where it ends well below the cells' lowest transitions. The index is at 633 nm, from ε∞ in a finite field, with that spectrum's dispersion.", "check_against_measurements": {"summary": "Against measurements on dense films and bulk glasses of oxides and oxynitrides, this method's mean error, and its root-mean-square error in a change, were: density 1% low and 5% (45 cases); Young's modulus 18% low and 21% (29 cases); index 1% high and 3% (34 cases); dielectric constant κ 3% low and 37% (76 cases); Tauc gap 13% low and 23% (31 cases, and 1 with no value). Over amorphous materials of all sorts, they were 1% high and 2% for 50 bond lengths, and 1% high and 13% for 53 coordination numbers. No formation energy or thermal conductivity was compared.", "properties": {"density": {"bar": "met", "least_change_taken_as_resolved": "12%"}, "Young's modulus": {"bar": "missed, with an error in a change of 21% (23% among films), against a bar of 11% and 64% for predicting no change", "least_change_taken_as_resolved": "26%"}, "refractive index": {"bar": "missed, with an error in a change of 4.1% among films, against a bar of 3.5% and 19% for predicting no change", "least_change_taken_as_resolved": "7%"}, "dielectric constant κ": {"bar": "missed, with an error in a change of 37% (45% among films), against a bar of 15% and 90% for predicting no change", "least_change_taken_as_resolved": "57%"}, "Tauc gap": {"bar": "missed, with an error in a change of 23%, against a bar of 9% and 39% for predicting no change", "least_change_taken_as_resolved": "26%"}, "mean bond length": {"bar": "missed, with an error in a change of 2.7% among films, against a bar of 2% and 22% for predicting no change", "least_change_taken_as_resolved": "4%"}, "mean coordination number": {"bar": "missed, with an error in a change of 13% (15% among films), against a bar of 10% and 69% for predicting no change", "least_change_taken_as_resolved": "17%"}}}, "caution": "Some of these results are doubtful; see the notes after them.", "atoms_in_the_cell": {"B": 7, "Mg": 4, "N": 33, "O": 25, "Si": 30}, "density_g_per_cm3": 2.598, "youngs_modulus_gpa": 148.193, "mean_coordination": 3.829, "mean_bond_length_angstrom": 1.716, "formation_energy_ev_per_atom": -1.778, "static_dielectric_constant": 6.072, "refractive_index": 1.767, "tauc_gap_ev": 5.539, "bulk_modulus_gpa": 99.512, "shear_modulus_gpa": 59.192, "electronic_dielectric_constant": 3.056, "hse06_gap_between_levels_at_gamma_ev": 4.683, "failures": [], "structure_from_the_learned_potential": {"cubic_cell_side_angstrom": 10.634, "positions_angstrom": {"B": [[3.91, 5.651, 6.281], [2.062, 0.365, 3.685], [7.741, 0.51, 9.177], [6.42, 8.277, 4.128], [3.541, 6.948, 0.426], [1.844, 1.192, 6.35], [3.273, 4.896, 1.617]], "Mg": [[4.129, 1.07, 5.862], [5.519, 9.348, 6.77], [10.168, 1.529, 8.06], [10.518, 3.595, 0.402]], "N": [[9.587, 3.216, 7.017], [0.712, 3.069, 8.996], [3.038, 10.092, 3.116], [3.969, 3.99, 0.731], [6.805, 8.822, 5.291], [10.5, 5.801, 0.612], [0.843, 8.392, 7.129], [7.597, 1.96, 5.465], [8.311, 7.113, 9.54], [3.573, 8.337, 0.856], [3.14, 5.744, 5.269], [1.099, 3.869, 4.4], [8.011, 9.994, 9.674], [7.635, 1.766, 8.531], [6.099, 7.865, 8.023], [9.148, 7.864, 3.88], [9.894, 1.383, 0.691], [8.82, 7.54, 6.821], [6.026, 4.103, 9.333], [8.965, 4.404, 4.544], [1.862, 10.525, 0.641], [5.281, 1.119, 4.098], [4.74, 5.645, 7.352], [2.151, 1.165, 4.924], [4.398, 6.33, 10.032], [10.44, 5.82, 8.407], [0.991, 8.217, 2.05], [6.351, 7.66, 2.984], [2.622, 6.091, 1.179], [2.629, 1.984, 7.156], [0.785, 6.163, 3.432], [8.921, 4.199, 9.637], [1.012, 1.018, 2.944]], "O": [[9.072, 3.422, 2.042], [3.169, 4.475, 2.897], [6.778, 3.457, 3.348], [7.387, 5.47, 7.451], [1.591, 2.631, 1.076], [8.489, 8.235, 1.286], [5.702, 0.629, 6.996], [7.803, 1.185, 2.772], [3.488, 9.634, 6.453], [7.343, 2.377, 0.453], [5.895, 3.232, 6.854], [5.44, 10.13, 1.856], [10.047, 1.908, 4.749], [3.28, 7.712, 8.177], [3.966, 1.552, 1.766], [3.312, 4.067, 8.833], [0.694, 0.424, 6.741], [2.186, 10.064, 8.679], [9.307, 9.845, 5.833], [6.21, 8.368, 0.1], [0.822, 9.078, 4.61], [4.46, 10.302, 10.05], [0.185, 6.018, 5.857], [3.059, 1.786, 9.852], [8.059, 5.772, 2.355]], "Si": [[7.48, 3.22, 9.708], [0.994, 6.513, 1.587], [6.056, 4.597, 7.666], [0.776, 1.093, 1.276], [5.005, 9.264, 0.578], [10.436, 6.953, 7.137], [4.502, 0.402, 2.815], [2.897, 0.077, 9.936], [2.345, 9.232, 1.731], [2.253, 5.096, 4.065], [8.455, 8.486, 5.423], [2.324, 2.822, 8.553], [4.719, 7.034, 8.468], [6.78, 1.863, 3.913], [0.889, 2.189, 4.209], [7.589, 7.054, 7.934], [2.486, 8.938, 7.516], [4.459, 4.614, 9.881], [8.536, 1.913, 1.509], [10.504, 5.086, 4.585], [8.118, 4.33, 3.053], [10.145, 4.11, 8.287], [9.013, 2.919, 5.508], [9.496, 5.92, 9.9], [7.97, 7.399, 2.598], [0.243, 9.602, 6.06], [3.2, 2.506, 0.798], [0.229, 7.95, 3.578], [6.747, 1.824, 6.944], [7.807, 8.488, 10.451]]}}, "structure_relaxed_by_dft": {"cubic_cell_side_angstrom": 10.627, "positions_angstrom": {"B": [[3.901, 5.657, 6.275], [2.065, 0.358, 3.686], [7.745, 0.508, 9.163], [6.394, 8.276, 4.112], [3.546, 6.945, 0.428], [1.854, 1.197, 6.35], [3.278, 4.881, 1.618]], "Mg": [[4.125, 1.074, 5.863], [5.504, 9.341, 6.755], [10.188, 1.523, 8.067], [10.505, 3.588, 0.409]], "N": [[9.593, 3.207, 7.018], [0.711, 3.068, 9.007], [3.038, 10.069, 3.119], [3.987, 3.987, 0.737], [6.79, 8.831, 5.27], [10.502, 5.787, 0.618], [0.836, 8.393, 7.129], [7.593, 1.95, 5.462], [8.301, 7.108, 9.527], [3.57, 8.339, 0.842], [3.145, 5.795, 5.248], [1.104, 3.861, 4.423], [8.056, 9.99, 9.66], [7.624, 1.771, 8.524], [6.094, 7.857, 8.004], [9.133, 7.855, 3.871], [9.892, 1.398, 0.682], [8.811, 7.535, 6.806], [6.02, 4.095, 9.317], [8.957, 4.402, 4.542], [1.869, 10.528, 0.643], [5.272, 1.115, 4.104], [4.725, 5.639, 7.354], [2.17, 1.167, 4.922], [4.403, 6.329, 10.03], [10.427, 5.817, 8.406], [0.988, 8.209, 2.045], [6.346, 7.649, 2.972], [2.639, 6.088, 1.195], [2.63, 1.992, 7.163], [0.781, 6.154, 3.434], [8.915, 4.193, 9.639], [1.013, 1.01, 2.943]], "O": [[9.061, 3.414, 2.041], [3.146, 4.449, 2.896], [6.773, 3.448, 3.351], [7.375, 5.461, 7.438], [1.59, 2.641, 1.082], [8.492, 8.229, 1.28], [5.689, 0.622, 6.996], [7.792, 1.172, 2.766], [3.473, 9.639, 6.448], [7.33, 2.366, 0.453], [5.879, 3.224, 6.838], [5.431, 10.126, 1.852], [10.04, 1.91, 4.745], [3.28, 7.726, 8.19], [3.958, 1.552, 1.776], [3.29, 4.082, 8.841], [0.702, 0.42, 6.732], [2.186, 10.073, 8.675], [9.295, 9.839, 5.817], [6.212, 8.375, 0.084], [0.819, 9.06, 4.604], [4.468, 10.306, 10.03], [0.189, 6.023, 5.855], [3.058, 1.796, 9.854], [8.053, 5.761, 2.341]], "Si": [[7.475, 3.216, 9.702], [1.007, 6.502, 1.589], [6.041, 4.591, 7.65], [0.777, 1.1, 1.28], [5.005, 9.263, 0.568], [10.424, 6.95, 7.139], [4.494, 0.398, 2.82], [2.902, 0.088, 9.933], [2.344, 9.224, 1.728], [2.255, 5.087, 4.076], [8.434, 8.482, 5.41], [2.316, 2.83, 8.556], [4.718, 7.034, 8.47], [6.775, 1.849, 3.913], [0.893, 2.178, 4.209], [7.584, 7.049, 7.916], [2.475, 8.938, 7.517], [4.46, 4.612, 9.873], [8.526, 1.904, 1.506], [10.496, 5.083, 4.591], [8.113, 4.325, 3.054], [10.141, 4.105, 8.289], [9.007, 2.915, 5.514], [9.488, 5.916, 9.902], [7.956, 7.39, 2.588], [0.238, 9.596, 6.052], [3.203, 2.512, 0.808], [0.218, 7.943, 3.567], [6.741, 1.816, 6.937], [7.81, 8.485, 10.437]]}}, "notes_on_the_results": {"known_limit": "Over the 6 cells of amorphous Si₇₄B₁₆Mg₁₀ oxynitride with 56% N, 5 of the 39 B atoms have only two neighbours. The learned potential's fast quench often leaves such atoms, so boron's coordination here, and the properties that depend on it, needn't be a real glass's."}, "run_times": ["melt and quench on the learned potential PET-MAD-S 1.6 (with VASP's single points, to correct its pressure), 6 runs (97 to 102 atoms): 4,651 to 8,403 s each on 4 vCPUs (AMD EPYC, Intel Xeon).", "r²SCAN+rVV10 relaxation in VASP, 6 runs (97 to 102 atoms): 195 to 1,135 s each on 16 vCPUs (AMD EPYC, Intel Xeon).", "r²SCAN response to a field in VASP, 4 runs (97 to 102 atoms): 527 to 962 s each on 16 vCPUs (AMD EPYC, Intel Xeon).", "r²SCAN+rVV10 force constants in VASP, 4 runs (97 to 102 atoms): 288 to 735 s each on 16 vCPUs (AMD EPYC, Intel Xeon).", "r²SCAN+rVV10 elastic constants in VASP, 6 runs (97 to 102 atoms): 587 to 1,111 s each on 16 vCPUs (AMD EPYC, Intel Xeon).", "HSE06 levels in VASP, 4 runs (97 to 102 atoms): 74 to 137 s each on 16 vCPUs (AMD EPYC, Intel Xeon).", "r²SCAN optical spectrum in VASP, 4 runs (97 to 102 atoms): 398 to 675 s each on 16 vCPUs (AMD EPYC, Intel Xeon)."]}